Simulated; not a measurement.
{"formula": "InGaSb2", "space_group": "P-4m2", "property": "relaxed structure and formation energy", "method": {"name": "r²SCAN+rVV10", "program": "dft", "known_error": "On compounds with a large volume per atom in our tests, it missed measured formation enthalpies by 0.06 eV per atom and volumes by 1.7% on average. Its competing phases and elements may have used one too. Put on one zero, their energies agreed within 0.13 meV per atom in nine of ten, but about one magnetic run in fifty ended in another state."}, "notes": ["A learned potential took the relaxation's first steps, and DFT finished it. No distortion of lower symmetry was looked for, except any that an order of spins or orbitals brings, so the crystal may be unstable against one.", "The values with spin–orbit coupling rest on a further run, with no atom moved. All the others leave it out.", "The hull is built from a list of measured and predicted phases of these elements, in the same method. Most of those were relaxed by a learned potential and then loosely by DFT, which in a few left the potential's cell as it was.", "The formation energy is relative to fcc In, α-Ga and rhombohedral Sb.", "The relaxed crystal is itself among the listed phases, one from the Materials Project."], "caution": "Some of these results are doubtful; see the notes after them.", "values": {"formation_energy_eV_per_atom": -0.187, "energy_above_hull_meV_per_atom": 17, "cohesive_energy_eV_per_atom": 3.0, "band_gap_eV": 0.09, "gap_is_direct": true, "least_direct_gap_eV": 0.09, "density_g_per_cm3": 5.64, "volume_Å3_per_atom": 31.48, "magnetic_order": "none", "formation_energy_with_spin_orbit_eV_per_atom": -0.188, "band_gap_with_spin_orbit_eV": 0.0, "dimensions_of_bonding": 3, "is_polar": false, "nearest_neighbours_Å": {"Ga–Sb": 2.67, "In–Sb": 2.8}, "neighbours": {"In": "4 Sb at 2.80 Å [tetrahedron, angles 105 to 112°]", "Ga": "4 Sb at 2.67 Å [tetrahedron]", "Sb": "2 Ga at 2.67 Å and 2 In at 2.80 Å"}, "lowest_mixture_of_other_formulas": [{"formula": "GaSb", "space_group": "F-43m", "share_of_atoms": 0.5, "formation_energy_eV_per_atom": -0.206, "structure_is_from": "the Materials Project"}, {"formula": "InSb", "space_group": "F-43m", "share_of_atoms": 0.5, "formation_energy_eV_per_atom": -0.201, "structure_is_from": "the Materials Project"}], "energy_above_that_mixture_meV_per_atom": 17}, "measured": ["Measured on Ga0.5In0.5Sb (alloy, F-43m): band gap 0.43 eV.", "Measured on Ga0.5In0.5Sb (alloy, F-43m): band gap 0.34 eV."], "structure": {"cell": {"a": 4.455, "c": 6.346}, "sites": [["In", "1a", 0, 0, 0], ["Ga", "1c", 0.5, 0.5, 0.5], ["Sb", "2g", 0, 0.5, 0.2674]], "relaxed_in": "r²SCAN+rVV10", "before_relaxation": {"source": "a calculated one from the Materials Project", "space_group": "P-4m2", "cell": {"a": 4.483, "c": 6.371}, "sites": [["In", "1a", 0, 0, 0], ["Ga", "1c", 0.5, 0.5, 0.5], ["Sb", "2g", 0, 0.5, 0.2674]]}}, "notes_on_the_results": {"notes": ["With a gap as narrow as this crystal's, r²SCAN+rVV10 can put the wrong valley lowest, as it does in Ge.", "Another structure of this formula, one from Alexandria in space group I-42d, lies 11 meV per atom below the crystal. That structure has a formation energy of −0.199 eV per atom and 31.4 Å³ per atom, and is listed with 8 atoms in its primitive cell. On its own mesh of k-points, that structure's gap is 0.3 eV in r²SCAN+rVV10 (a full calculation, which looks between those k-points, may find it up to 1 eV narrower, or closed).", "No moments survive from a start with parallel spins.", "The band gap is direct, at Γ.", "With spin–orbit coupling it has no gap, as the valence and conduction bands touch.", "In r²SCAN+rVV10, a gap as narrow as this crystal's is often half the real one, or less."]}, "run_times": {"relaxation_and_ground_state": ["r²SCAN+rVV10 single point, 4 runs (4 atoms): from 5 s (256 k-points, light settings) to 8 s (256 k-points, spin-polarised, light settings) on 4 vCPUs (AMD EPYC), summing to 27 s.", "r²SCAN+rVV10 relaxation (4 atoms, 294 k-points, 5 steps): 14 s on 4 vCPUs (Intel Xeon).", "r²SCAN+rVV10 relaxation (4 atoms, 1,694 k-points, 3 steps): 12 s on 16 vCPUs (AMD EPYC).", "r²SCAN+rVV10 single point with band energies, 3 runs (4 atoms, 384 k-points): from 6 s (bands at 13 k-points) to 11 s (bands at 186 k-points) on 4 vCPUs (AMD EPYC), summing to 23 s.", "r²SCAN+rVV10+SOC single point with band energies (4 atoms, 216 k-points, bands at 11 k-points): 14 s on 4 vCPUs (AMD EPYC).", "r²SCAN+rVV10+SOC single point with band energies (4 atoms, 216 k-points, with a search for the band edges over many further k-points): 16 s on 16 vCPUs (AMD EPYC).", "Together these used 13 vCPU-minutes."]}}